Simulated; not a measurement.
{"step": "a step that breaks Al195–O237, Al220–O282, O237–Al240 and O250–H287 and forms O237–H287, which the search gave in place of H in the O vacancy + H on a nearby anion → the vacancy + H₂, in a cell of charge +2", "site": "a vacancy of O", "place": "1.1 Å into the amorphous Al₂O₃ from interface 2, the N face, (000-1), of Al₀.₂₅Ga₀.₇₅N under Al₂O₃", "stack": "Al₂O₃ on Al₀.₂₅Ga₀.₇₅N(0001)", "model": "The clean cell has 285 atoms and is 11.5 × 11.5 Å in the plane. It repeats 13 Å of Al₀.₂₅Ga₀.₇₅N and 11 Å of amorphous Al₂O₃, with no vacuum. The cell is a periodic stack of 13 Å of Al₀.₂₅Ga₀.₇₅N(0001), at GaN's r²SCAN lattice in the plane, and 11 Å of amorphous Al₂O₃, of about 3.2 g/cm³. The alloy's Al atoms lie at random, while its band edges are those of an ordered crystal. The channel's two faces have 12 N–Al, 10 Ga–O, 4 Al–O, 3 N–H and 1 Ga–H bonds. The film has just enough oxygen to close every shell. The learned potentials NEP89 and PET-MAD melted the film and cooled it over about 110 ps, with restraints that kept the faces' chosen bonds, the layers and a small dipole, and hindered its crystallising. It was chosen from several such quenches for a clean gap and a weak field in the channel, in r²SCAN, as Al₂O₃ on GaN(0001), whose elements were then changed. r²SCAN made and undid 24 defects in it, to let it settle, and relaxed its atoms and its period. A real interface has many local structures, and this is only one model. The disorder of so small a cell leaves a built-in field of about 0.6 V/nm in the film, in HSE06, which shifts its levels with depth. The Al₂O₃ has partly ordered, following the crystal, with its O in five planes, so it is no true glass, though its band edges are taken as the glass's.", "method": "Plane-wave PAW DFT in our DFT code, with waves that fade out about a cutoff of 510 eV and end at 561, the one k-point (¼, ¼, ¼) and 0.01 eV of Gaussian smearing. A model of springs sketched routes for this step, with its possible partners and the sides from which they meet. PET-MAD and another learned potential followed those, and proposed 8 routes. The meta-GGA r²SCAN took a single point at each one's top, and relaxed the ends of each, with all atoms free in a fixed lattice. It ran a climbing-image nudged elastic band of five inner images on 3 of them, and the one with about the lowest top is given, with a preference for the named bonds and for low ends. The screened hybrid HSE06 then relaxed that route's ends and band again. The values in the double range-separated hybrid HISS are single points on HSE06's structures. A charge's periodic images are removed by this study's own solution of Komsa and Pasquarello's model for layered dielectrics. A band edge is the bulk's in the same functional, lined up by the potential in its layer. Every functional's start, top and end were solved with a search for lower electronic states. This is one step at one site of one model, and another mechanism can be lower. The energies have no vibrations, tunnelling or temperature.", "known_errors": "Against 10 measured activation energies of H₂'s reaction with dangling bonds and of the H's loss, with zero-point terms, HSE06 was 0.35 eV off on average (16% of their size). That missed our marks, but beat predicting no change between like cases. The others' mean misses were: HISS 0.36 eV (17%), r²SCAN 0.39 eV (18%). At the Si and Ge of a channel, its barriers counted from H₂ in the gas were on average 0.33 eV too low (21%), and its energies to free an H atom 0.48 eV too high (18%). Some of the measured barriers count from H₂ dissolved in the oxide, which could move that first error by 0.1 eV (6%) either way. Those are all in Si, SiGe, SiC or SiO₂, and no other material's, passivant's or step's energy was checked. In 162 cases drawn at random, a wider search from another seed found a top over 0.1 eV lower in r²SCAN for 11, by up to 1.05 eV (65% of its barrier). In 124 cases, VASP's r²SCAN barrier on the same structures differed by 0.01 eV on average (0.9%).", "notes": ["The path was begun for the named step, so a more direct one between these ends can be much lower.", "In HSE06 and r²SCAN the step between the relaxed ends differs from its name, as H286–H287 is parted at both ends.", "The two paths differ in whether Al196–O234 changes, so some of the functionals' spread may come from that."], "conventions": "The reaction energy is the end's less the start's. Each is this route's own local minimum, with the reactants or the products side by side, and their lowest form can lie well under it. Atoms keep their numbers in the clean stack, but for added ones and the site's own H, which follow those, and z runs across the layers. Each near atom is given in one periodic image, so a bond may cross the cell's edge. An IAO charge is an atom's charge in our DFT code's intrinsic atomic orbitals. This thin cell's gap is wider than the bulk's, so it can hold a carrier on atoms that it would leave in a thick layer.", "bonds_in_HSE06": {"broken": ["Al195–O237", "Al220–O282", "O237–Al240", "O250–H287"], "formed": ["O237–H287"]}, "barrier_eV": {"HSE06": 1.75, "HISS": 1.88, "r²SCAN": 1.62}, "reverse_barrier_eV": {"HSE06": 2.09, "HISS": 2.34, "r²SCAN": 1.97}, "reaction_energy_eV": {"HSE06": -0.34, "HISS": -0.46, "r²SCAN": -0.35}, "agreement_of_the_functionals": {"spread_of_the_barrier": "0.26 eV, or 15% of HSE06's barrier", "all_give_the_reaction_energy_one_sign": true}, "paths": {"HSE06": {"distance_along_it_angstrom": [0.0, 1.37, 2.34, 3.29, 4.5, 4.82, 5.15], "uncorrected_energy_eV": [0.0, 1.77, 1.54, -0.04, -0.3, -0.27, -0.3], "lengths_angstrom": {"Al183–H286": [1.82, 2.28, 2.42, 2.09, 1.85, 1.84, 1.85], "Al195–O237": [1.86, 1.87, 1.89, 2.05, 2.61, 2.43, 2.62], "Al208–H286": [1.7, 1.96, 1.89, 1.68, 1.69, 1.7, 1.69], "Al220–O282": [2.07, 2.15, 2.33, 2.47, 2.72, 2.61, 2.72], "O237–Al240": [2.27, 2.26, 2.36, 2.56, 2.58, 2.54, 2.58], "O237–H287": [2.66, 2.49, 1.92, 0.97, 0.97, 0.97, 0.97], "O250–H287": [0.99, 1.61, 2.47, 2.5, 2.5, 2.53, 2.5], "Al251–H286": [2.81, 2.64, 2.76, 2.91, 2.92, 2.9, 2.93], "H286–H287": [2.21, 0.85, 0.8, 1.59, 2.32, 2.28, 2.32]}}, "r²SCAN": {"distance_along_it_angstrom": [0.0, 0.81, 1.56, 2.36, 3.23, 4.08, 4.93], "uncorrected_energy_eV": [0.0, 0.44, 1.64, 1.47, 0.43, -0.22, -0.3], "lengths_angstrom": {"Al183–H286": [1.81, 2.03, 2.29, 2.38, 2.33, 1.86, 1.84], "Al195–O237": [1.87, 1.88, 1.87, 1.89, 2.02, 2.13, 2.61], "Al196–O234": [2.23, 2.31, 2.32, 2.37, 2.43, 2.47, 2.54], "Al208–H286": [1.7, 1.7, 1.94, 1.93, 1.7, 1.69, 1.7], "Al220–O282": [2.06, 2.13, 2.15, 2.26, 2.37, 2.47, 2.72], "O237–Al240": [2.24, 2.24, 2.24, 2.3, 2.47, 2.55, 2.54], "O237–H287": [2.66, 2.51, 2.49, 2.08, 1.07, 0.97, 0.97], "O250–H287": [0.99, 0.99, 1.66, 2.4, 2.5, 2.47, 2.49], "Al251–H286": [2.8, 2.82, 2.65, 2.68, 2.86, 2.91, 2.91], "H286–H287": [2.19, 1.61, 0.84, 0.79, 1.24, 1.96, 2.32]}}}, "hydrogen's_vibrations_in_r²SCAN": {"moving_atoms_with_all_others_held": ["H287"], "harmonic_modes_per_cm": {"start": [1007, 1094, 3153], "top": [750, 870, 1813], "end": [768, 1009, 3458]}, "note": "The top's unstable mode needs atoms that are held here, so it isn't among these, and the top's zero-point term keeps a mode too many.", "zero_point_energy_to_add_eV": {"barrier": {"H": -0.113, "D": -0.08}, "reverse_barrier": {"H": -0.112, "D": -0.079}, "reaction_energy": {"H": -0.001, "D": -0.001}}}, "rates": {"about": "Estimates as (kT/h) exp(−barrier/kT), with any zero-point term above, and with no entropy or tunnelling. They are for atoms that already lie as at that end, so the supply of a reactant isn't in them. A barrier under 0.15 eV has none, nor has a path with no top between its ends, or an end that is held or that lies over a dip. The isotope ratio is from the harmonic partition functions of the modes above. An error of 0.1 eV is a factor of 18 at 125 °C, and of 6 at 400 °C.", "forward at 125 °C": {"log10_per_second": {"HSE06": -7.8, "HISS": -9.4, "r²SCAN": -6.2}, "spread_in_decades": 3.2, "rate_over_that_with_D_for_every_moving_H": 2.4}, "forward at 400 °C": {"log10_per_second": {"HSE06": 0.9, "HISS": -0.1, "r²SCAN": 1.9}, "spread_in_decades": 2.0, "rate_over_that_with_D_for_every_moving_H": 1.6}, "reverse at 125 °C": {"log10_per_second": {"HSE06": -12.1, "HISS": -15.3, "r²SCAN": -10.6}, "spread_in_decades": 4.7, "rate_over_that_with_D_for_every_moving_H": 2.5}, "reverse at 400 °C": {"log10_per_second": {"HSE06": -1.7, "HISS": -3.5, "r²SCAN": -0.8}, "spread_in_decades": 2.7, "rate_over_that_with_D_for_every_moving_H": 1.6}}, "electrons_in_HSE06": {"gap of Al₀.₂₅Ga₀.₇₅N, eV": 3.71, "start": {"iao_charges": {"H286": -0.24, "H287": 0.39, "Al208": 1.17, "Al183": 1.19, "Al251": 1.25, "O250": -0.72}, "localised orbitals over the valence edge of Al₀.₂₅Ga₀.₇₅N": [{"eV": 4.31, "spin": "both", "filling": 0.0, "largest_shares": {"H286": 0.09, "Al183": 0.07, "Al208": 0.04, "O198": 0.03}}]}, "top": {"iao_charges": {"H286": -0.15, "H287": 0.24, "Al208": 1.25, "Al183": 1.26, "Al251": 1.24, "O250": -0.82}, "localised orbitals over the valence edge of Al₀.₂₅Ga₀.₇₅N": [{"eV": 3.68, "spin": "both", "filling": 0.0, "largest_shares": {"H286": 0.13, "Al208": 0.12, "H287": 0.1, "O269": 0.04}}]}, "end": {"iao_charges": {"H286": -0.24, "H287": 0.39, "Al208": 1.16, "Al183": 1.21, "Al251": 1.25, "O250": -0.87}, "localised orbitals over the valence edge of Al₀.₂₅Ga₀.₇₅N": [{"eV": 4.35, "spin": "both", "filling": 0.0, "largest_shares": {"Al183": 0.09, "H286": 0.09, "Al208": 0.04, "N12": 0.02}}]}}, "ends_in_HSE06": {"start": [{"atom": "H286", "bonds_angstrom": {"Al208": 1.704, "Al183": 1.817}, "bond_angles_degrees": [130.5]}, {"atom": "H287", "bonds_angstrom": {"O250": 0.986}}, {"atom": "Al208", "bonds_angstrom": {"H286": 1.704, "O264": 1.743, "O269": 1.791, "N14": 1.808}, "bond_angles_degrees": [103.2, 106.1, 107.7, 109.7, 110.1, 118.8]}, {"atom": "Al183", "bonds_angstrom": {"O216": 1.779, "H286": 1.817, "O270": 1.832, "N12": 1.883, "O184": 1.986}}, {"atom": "Al251", "bonds_angstrom": {"O198": 1.795, "O285": 1.806, "O219": 1.904, "N11": 1.936, "O250": 2.249}}, {"atom": "O250", "bonds_angstrom": {"H287": 0.986, "Al257": 1.968, "Al203": 2.076, "Al251": 2.249}, "bond_angles_degrees": [95.1, 103.5, 104.2, 104.4, 121.9, 125.2]}], "end": [{"atom": "H286", "bonds_angstrom": {"Al208": 1.694, "Al183": 1.854}, "bond_angles_degrees": [136.5]}, {"atom": "H287", "bonds_angstrom": {"O237": 0.969}}, {"atom": "Al208", "bonds_angstrom": {"H286": 1.694, "O264": 1.755, "N14": 1.818, "O269": 1.826}, "bond_angles_degrees": [102.1, 106.0, 106.9, 107.6, 111.7, 120.8]}, {"atom": "Al183", "bonds_angstrom": {"O216": 1.798, "H286": 1.854, "O270": 1.862, "N12": 1.889, "O184": 1.942}}, {"atom": "Al251", "bonds_angstrom": {"O198": 1.81, "O285": 1.831, "O250": 1.87, "O219": 1.942, "N11": 2.072}}, {"atom": "O250", "bonds_angstrom": {"Al257": 1.828, "Al251": 1.87, "Al203": 1.915}, "bond_angles_degrees": [103.5, 122.1, 128.5]}]}, "near_atoms_in_HSE06_angstrom": {"start": {"H287": [-0.67, -0.22, -0.9], "H286": [0.11, 0.68, 0.96], "O250": [-0.49, -1.18, -1.03], "O184": [-1.43, 1.42, -0.8], "Al251": [-0.57, -2.04, 1.05], "O237": [1.7, 0.61, -1.77], "Al208": [1.71, 1.08, 1.39], "Al183": [-1.44, 1.61, 1.17], "Al203": [1.25, -1.2, -2.16], "O198": [-2.31, -1.7, 0.77], "O264": [2.8, -0.15, 0.81], "O285": [1.08, -2.73, 0.82], "N11": [-0.48, -1.45, 2.89], "Al257": [-2.22, -1.93, -1.6], "Al236": [-0.84, 3.06, -0.97], "O216": [-0.78, 3.22, 0.81], "Al195": [3.31, 0.14, -0.95], "Al241": [-2.95, 1.13, -1.68], "O269": [2.05, 2.79, 0.99], "O235": [-3.37, -0.53, -1.34], "O270": [-3.2, 1.16, 0.95], "N14": [1.7, 0.93, 3.19], "N12": [-1.4, 1.67, 3.06], "O266": [0.72, 3.54, -1.43], "O268": [0.49, -2.7, -2.88], "Al240": [2.33, 2.8, -1.7], "O185": [0.0, 1.75, -3.63], "O219": [-1.09, -3.84, 0.67], "O282": [3.58, 1.98, -0.68], "Al262": [1.65, 1.03, -3.77], "O191": [-2.07, -2.06, -3.37], "Al202": [-2.87, -3.53, 0.82], "Al179": [0.5, -4.43, 1.17], "Ga25": [-0.99, -3.25, 3.62], "Al220": [3.96, 3.11, 1.02]}, "top, those over 0.1 Å from the start": {"H287": [0.0, 0.0, 0.0], "H286": [0.22, 0.46, 0.69], "O250": [-0.42, -1.29, -0.87], "O184": [-1.52, 1.51, -0.73], "Al251": [-0.54, -2.06, 0.9], "Al208": [1.95, 1.1, 1.35], "Al183": [-1.63, 1.73, 1.13], "Al203": [1.16, -1.22, -2.06], "O264": [2.92, -0.19, 0.79], "Al257": [-2.13, -1.89, -1.53], "O270": [-3.31, 1.16, 0.96]}, "end, those over 0.1 Å from the start": {"H287": [0.29, 0.85, -1.43], "H286": [0.22, 0.79, 0.89], "O250": [-0.46, -1.48, -0.94], "O184": [-1.43, 1.53, -0.8], "Al251": [-0.52, -2.04, 0.85], "O237": [1.16, 0.56, -1.75], "Al208": [1.83, 1.07, 1.34], "Al203": [1.07, -1.3, -2.08], "O264": [2.9, -0.22, 0.8], "Al257": [-2.1, -1.94, -1.59], "Al236": [-0.86, 3.17, -0.93], "Al195": [3.56, -0.06, -0.93], "O269": [2.21, 2.82, 0.96], "O268": [0.49, -2.79, -2.98], "O185": [-0.13, 1.82, -3.66], "O282": [3.5, 1.7, -0.96], "Al262": [1.46, 1.03, -3.79], "Al220": [4.02, 3.28, 1.19]}}, "other_routes_in_r²SCAN": ["Its top lies 0.02 eV over the given one's, and in it O237–H286 also forms and H286–H287 doesn't change as named.", "Its top lies 0.10 eV over the given one's, and in it O237–H286 also forms and H286–H287 doesn't change as named."], "run_times": ["r²SCAN relaxation in our DFT code (285 atoms): 55 s on 16 vCPUs (AMD EPYC).", "r²SCAN single point with a search for lower states in our DFT code (285 atoms): 111 s on 16 vCPUs (AMD EPYC).", "sketches of the reaction's routes from a model of springs: 4 s on 2 vCPUs (AMD EPYC).", "searches for saddles and their ends with a learned potential, and not DFT (286 atoms): 50 s on one shared H100.", "r²SCAN single point in our DFT code, 8 runs (286 atoms): 36 to 161 s each on 16 vCPUs (AMD EPYC, AMD EPYC 9755, Intel Xeon, Intel Xeon Platinum 8488C).", "r²SCAN relaxation of a reaction's end in our DFT code, 16 runs (286 atoms): 87 to 349 s each on 16 vCPUs (AMD EPYC, AMD EPYC 9755, Intel Xeon, Intel Xeon 6975P-C).", "search of the reaction's routes with the learned potential PET-MAD (286 atoms): 909 s on 16 vCPUs (Intel Xeon).", "r²SCAN elastic band in our DFT code, 3 runs (286 atoms): 1,159 to 3,562 s each on 16 vCPUs (AMD EPYC, Intel Xeon).", "r²SCAN single point with a search for lower states in our DFT code, 3 runs (286 atoms): 12 s each on one H100.", "HSE06 relaxation in our DFT code (285 atoms): 322 s on 16 vCPUs (AMD EPYC).", "HSE06 single point with a search for lower states in our DFT code (285 atoms): 36 s on one H200.", "HSE06 relaxation of a reaction's end in our DFT code, 2 runs (286 atoms): 15 s each on one H100.", "HSE06 elastic band in our DFT code (286 atoms): 165 s on one H100.", "HSE06 single point with a search for lower states in our DFT code, 3 runs (286 atoms): 35 to 36 s each on one H100.", "HISS single point with a search for lower states in our DFT code, 3 runs (286 atoms): 49 to 50 s each on one H100.", "HISS single point with a search for lower states in our DFT code (285 atoms): 59 s on one H200.", "r²SCAN displacements of hydrogen in our DFT code, 3 runs (286 atoms): 278 to 306 s each on 16 vCPUs (Intel Xeon 6975P-C)."]}